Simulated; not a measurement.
{"formula": "KTlGeF6", "space_group": "P312", "property": "band gap", "method": {"name": "HSE06, without phonons or spin–orbit coupling, but for the values that name the coupling", "program": "dft", "known_error": "In our tests on ten halides of Tl or Pb, HSE06 without spin–orbit coupling missed the measured gap by 0.3 eV on average, either way."}, "notes": ["HSE06's band edges were sought on its k-mesh, at points where the ground state's bands lie at or near their edges, and where its own levels pointed to a narrower gap. So a place that symmetry doesn't fix is usually taken from those bands, and is only rough.", "The change that spin–orbit coupling makes to the gap is from HSE06 made self-consistent with it.", "In our tests on five halides of Tl or Pb, HSE06's gap with the coupling was 0.4 to 1.0 eV narrower than the measured one.", "Coordinates of k are in the reciprocal axes of the conventional cell."], "values": {"band_gap_eV": 6.32, "gap_type": "indirect", "valence_top_at": "near k = (0.33, 0.33, 0.21)", "conduction_bottom_at": "A", "least_direct_gap_eV": 6.45, "least_direct_gap_at": "A", "band_gap_with_spin_orbit_eV": 6.09, "least_direct_gap_with_spin_orbit_eV": 6.22}, "structure": {"cell": {"a": 6.143, "c": 5.142}, "sites": [["K", "1a", 0, 0, 0], ["Tl", "1d", "1/3", "2/3", 0.5], ["Ge", "1e", "2/3", "1/3", 0], ["F", "6l", 0.4254, 0.091, 0.7992]], "relaxed_in": "r²SCAN", "starting_structure": "a calculated one from the Alexandria database"}, "ground_state": {"method": "r²SCAN", "program": "dft", "energy_above_hull_meV_per_atom": 57, "band_gap_eV": 5.55, "band_gap_with_spin_orbit_eV": 5.3, "magnetic_order": "none"}, "run_times": {"this_property": ["HSE06 single point with band energies, 2 runs (9 atoms): 9 s (24 k-points, bands at 2 k-points) and 12 s (36 k-points, bands at 3 k-points) on 16 vCPUs (Intel Xeon).", "HSE06+SOC single point with band energies (9 atoms, 24 k-points, bands at 2 k-points): 87 s on 16 vCPUs (Intel Xeon).", "Together these used 29 vCPU-minutes."]}}